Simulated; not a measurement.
{"formula": "Ag2CrO4", "space_group": "Pnma", "property": "refractive index and optical absorption", "method": {"name": "r²SCAN by independent particles, moved to HSE06's gap, without excitons, local fields, phonons or spin–orbit coupling", "program": "dft", "known_error": "In our tests on 54 crystals with direct gaps over 1.2 eV, it missed the refractive index measured below the gap by 3% on average, while Abbe numbers were about a quarter too high, and absorption near the edge was often only half the measured."}, "notes": ["The chromate ion also absorbs light below this gap, by an excitation within the ion, so the gap is no edge of absorption. The onsets and the Abbe number are then too high, and the index too low.", "The onsets share the error of HSE06's gap. We have no test on chromates, and in our tests on 35 oxides of other early transition metals with wide gaps, HSE06 lay 1.0 eV above the measured edge of absorption on average.", "Coordinates of k are in the reciprocal axes of the conventional cell.", "The remaining notes are on the crystal's structure and ground state.", "The gap in r²SCAN is typically 20 to 30% too narrow, by our tests."], "values": {"refractive_index_at_long_wavelengths": 2.49, "electronic_permittivity": 6.22, "refractive_index_at_589_nm": 2.83, "refractive_index_at_589_nm_by_polarisation": {"along a": 2.82, "along b": 2.91, "along c": 2.77}, "birefringence_at_long_wavelengths": 0.05, "birefringence_at_589_nm": 0.142, "abbe_number": null, "onset_of_direct_absorption_at_1_per_μm_eV": 2.55, "onset_above_band_gap_eV": 0.07, "onset_of_direct_absorption_at_10_per_μm_eV": 2.61, "direct_absorption_at_589_nm_per_μm": 0, "efficiency_of_an_ideal_solar_cell_0.5_μm_thick_by_direct_absorption_percent": 11.1}, "structure": {"cell": {"a": 10.028, "b": 6.942, "c": 5.51}, "sites": [["Ag", "4a", 0, 0, 0], ["Ag", "4c", 0.1355, 0.25, 0.5086], ["Cr", "4c", 0.3176, 0.25, 0.0223], ["O", "4c", 0.1534, 0.25, 0.0782], ["O", "4c", 0.3496, 0.25, 0.729], ["O", "8d", 0.1152, 0.5566, 0.6482]], "relaxed_in": "r²SCAN", "starting_structure": "a measured one from the Crystallography Open Database"}, "measured": ["The measured optical gap is 1.8 eV, at room temperature, by optical absorption, on a single crystal, taken here to be of the form with space group Pnma (Santamaría-Pérez et al., Journal of Physical Chemistry C, 2013).", "A measured optical gap includes the effect of vibrations, which usually narrow it, by as much as 1 eV in the widest gaps. The exciton's binding lowers it too, and only some calculations include that. It can lie above a calculated one where the gap is indirect or forbidden, or where it is read from a Tauc plot, which depends on the kind of transition that is assumed."], "ground_state": {"method": "r²SCAN", "program": "dft", "energy_above_hull_meV_per_atom": 0, "magnetic_order": "none"}, "notes_on_the_results": {"notes": ["Every transition is moved up by 0.98 eV, which makes the least direct gap 2.55 eV, as in HSE06. The band gap in HSE06 is 2.48 eV, and without phonons nothing is absorbed between the two.", "The transition across r²SCAN's least direct gap, at a point near k = (0, 0, 0.29), is weak: its Kane energy 2|p|²/m is 0.02 eV, as a mean over polarisations (0.00 along a, 0.05 along b and 0.00 along c). No transition at that point up to 3.0 eV higher has a mean Kane energy of 1 eV. But absorption is strong just above that gap, so the transition across the least direct gap doesn't describe the edge.", "The polarisations' onsets lie close together: their spread, from where one reaches 1 per μm to where all do, is 0.02 eV.", "Up to 10 eV, the mean ε₂, smoothed, has 5 peaks, of which the lowest in energy and the most prominent are 7.4 at 3.0 eV, 5.8 at 4.5 eV, 6.0 at 5.4 eV and 4.0 at 9.3 eV.", "The mean index rises by 0.7426 from 656 to 486 nm, for an Abbe number of 2.5, which doesn't count, since the crystal absorbs at or near those wavelengths.", "Sunlight (AM1.5G) offers 6.4 mA/cm² above the band gap of 2.48 eV, of which a film 500 nm thick on a mirror, with no reflection at its front, absorbs 5.5 by direct transitions. With only the radiative loss of a perfect absorber with that gap, a film's efficiency would be 11.1%."]}, "run_times": {"this_property": ["HSE06 single point with band energies (28 atoms, 54 k-points, bands at 7 k-points): 70 s on 16 vCPUs (AMD EPYC).", "r²SCAN single point with independent-particle optics, 2 runs (28 atoms, 48 k-points): 49 s (1 k-point for the optics, 60 empty bands) and 11 min (103 empty bands) on 4 vCPUs (AMD EPYC).", "Together these used 67 vCPU-minutes."]}}